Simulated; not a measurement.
{"formula": "Er3CoSi3", "space_group": "C2/m", "property": "electric field gradients and quadrupole couplings", "method": {"name": "r²SCAN", "program": "our DFT code", "known_error": "In our tests on 74 crystals, none a known magnet or with a U, 83 quadrupole couplings lay typically 10% from the measured ones, but small ones can be far off, and in four salts with nearly degenerate d orbitals Fe's Mössbauer splittings were mostly 1.6 to 3 times too large."}, "notes": ["The gradients are for atoms at rest. Vzz is the tensor's principal value of largest size. A coupling is the size of eQVzz/h, for the isotope's tabulated quadrupole moment Q (Stone, IAEA, INDC(NDS)-0833, 2021). A site's number counts its element's sites in the structure's order.", "The gradients are those of the magnetic state, whose order, uneven filling of the orbitals or slight distortion can give a site a gradient or an asymmetry that the structure's symmetry forbids. Where it makes a site's atoms differ, the largest is given. An NQR line leaves out the hyperfine field of that order, which would split it.", "In our tests on five metals of lanthanides with 4f in the core, each relaxed in both codes, our DFT code's and VASP's gradients at atoms other than the lanthanide and Pt differed by up to a quarter, and small ones and their asymmetries by more.", "Any hyperfine field from the 4f moments of Er is left out.", "The remaining notes are on the crystal's structure and ground state.", "Er is calculated as trivalent, with its 4f electrons held in the core, so their moment and levels are left out. Its PAW file is pslibrary's, regenerated with an added f projector that was set by agreement with VASP.", "r²SCAN puts the magnetic metals Cr, Fe and Co too low in energy beside many of their compounds, so one that has been made can seem unstable, most of all where that element is among its competing phases.", "r²SCAN can give a metal moments that are too large, or that the real one lacks, and can choose the wrong order."], "caution": "Some of these results are doubtful; see the notes after them.", "structure": {"cell": {"a": 10.292, "b": 4.143, "c": 13.332, "beta": 110.88}, "sites": [["Er", "4i", 0.0277, 0, 0.3809], ["Er", "4i", 0.1008, 0, 0.9201], ["Er", "4i", 0.2481, 0, 0.2274], ["Co", "4i", 0.2519, 0, 0.5867], ["Si", "4i", 0.3591, 0, 0.4557], ["Si", "4i", 0.3858, 0, 0.9236], ["Si", "4i", 0.4463, 0, 0.759]], "relaxed_in": "r²SCAN", "starting_structure": "a calculated one from the Materials Project"}, "values": {"sites": {"Er1": {"Vzz_1e21_V_per_m2": null}, "Er2": {"Vzz_1e21_V_per_m2": null}, "Er3": {"Vzz_1e21_V_per_m2": null}, "Co": {"Vzz_1e21_V_per_m2": -4.84, "asymmetry": 0.94, "Vzz_axis": "at 63° to its shortest bond (to Si)", "isotope": "59Co", "quadrupole_coupling_size_MHz": 49.1, "highest_NQR_line_MHz": 9.52}, "Si1": {"Vzz_1e21_V_per_m2": 3.32, "asymmetry": 0.52}, "Si2": {"Vzz_1e21_V_per_m2": -2.73, "asymmetry": 0.5}, "Si3": {"Vzz_1e21_V_per_m2": 3.1, "asymmetry": 0.37}}}, "ground_state": {"method": "r²SCAN", "program": "our DFT code", "energy_above_hull_meV_per_atom": 2, "magnetic_order_without_4f_moments": "antiferromagnetic"}, "notes_on_the_results": {"notes": ["In 10²¹ V/m², Vzz comes out as −2.92 (asymmetry 0.04) at Er1, +4.89 (asymmetry 0.67) at Er2 and −5.29 (asymmetry 0.37) at Er3. That isn't given as a value, since the 4f electrons are frozen as a round shell, which leaves out their own gradient.", "By Löwdin's projections, Co's d orbitals hold 7.91 electrons, and dxy + dx²−y² − (dxz + dyz)/2 − dz² is −0.14, with z along the axis of Vzz. These counts move charge from anions to cations, so they compare only between sites with like neighbours, and to about 0.03 electron. A positive imbalance makes Vzz more positive, but uneven p orbitals, which aren't counted, often outweigh it.", "At Si1, Si2 and Si3, a coarser mesh of k-points may change the gradient by up to a quarter, or by 0.04 × 10²¹ V/m² where it is small.", "Where the asymmetry is near 1, Vzz's sign and axis say little."]}, "run_times": {"this_property": ["Our DFT code, r²SCAN single point with electric field gradients, 2 runs (28 atoms, spin-polarised): 38 s (108 k-points) and 99 s (192 k-points) on 16 vCPUs (AMD EPYC).", "Our DFT code, r²SCAN single point (28 atoms, 200 k-points, spin-polarised): 2.1 min on 16 vCPUs (AMD EPYC).", "Together these used 70 vCPU-minutes."]}}